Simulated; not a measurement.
{"step": "Zr(CH3NCH2)(N(CH3)2)2(Cp)* → Zr(N(CH3)2)2(Cp)* + CH3NCH2*", "abbreviations": {"Cp": "cyclopentadienyl, C5H5"}, "face": "ZrSi₂(021)", "about": "Part of a network of reactions for the thermal atomic layer deposition of ZrSi2 on itself. The slab was cut from the crystal at rev-vdW-DF2's lattice (a = 3.698, b = 14.789, c = 3.674 Å), and is 8.9 Å thick, with its lowest 56% of atoms held and Si outermost. In rev-vdW-DF2 it had the lowest surface energy, by only 2.8%, of 36 endings of 9 low-index faces that aren't polar, each in its smallest cell, at chemical potentials midway between those of the film's equilibria with its two neighbouring solids. In rev-vdW-DF2's tests of this slab with Cl, CO and an adatom, a finer k-mesh than the energies' moved an energy of adsorption by up to 0.02 eV (1.3%), a wider cell (where the site was the same) by 0.03 eV (2.3%), and more held layers by 0.10 eV (7.1%), where the percentages are of those energies' mean size. By rev-vdW-DF2's static energies this ending would take up more Si even at the film's Si-poor limit, so a lone fragment here binds to a face that would probably be partly covered.", "method": "Plane-wave PAW DFT in our DFT code. rev-vdW-DF2 made the structures and vibrations, from starts that learned potentials proposed, and r²SCAN+rVV10, optB88-vdW and RPBE are single points on those structures. optB88-vdW is close kin to rev-vdW-DF2, so their agreement shows little, and RPBE has no dispersion, so it binds large fragments too weakly. A star marks what is adsorbed. Each fragment is alone in its cell on a clean face, where a film that grows is crowded and rough. Energies are electronic, with no zero-point energy unless they say so. The slab is Zr30Si60, with its lowest 50 atoms held, in a cell of 1.53 nm² by 27.5 Å, with a dipole correction. Its k-mesh is 2×2 shifted for structures and 2×2 shifted for energies, which are extrapolated from a Gaussian smearing of 0.2 eV. Each energy had a search for lower electronic states. rev-vdW-DF2's also tested for a magnet, and the other methods have spin only where it found one. Wavenumbers are with the slab held still, so by the reduced mass the stretch of a bond to one of its atoms is too low, by up to about half where that atom is much the lighter. Reactants and products are each at their lowest found, and apart, from runs that aren't among those timed here. Atoms count as bonded within 1.22 times the sum of their covalent radii plus 0.1 Å, and hollows of different stacking aren't told apart.", "search": "The learned potential PET-MAD began 18 scans and 40 guesses with the bonds half made, and refined the lowest, which it also tried at 24 other places. Another learned potential climbed from 32 copies of the lowest tops. DFT tried 3 of the lowest paths, and a lower one may exist. Moves between sites and conformers are taken to be faster than the step. One calculator jumped between all these structures, which is the likely cause of any warning on its trajectory's energy.", "known_errors": ["Against 15 barriers of small molecules on Ru, Rh, Ir and NiAl, derived from measurements (three are those of functionals that match molecular beams, one of them RPBE), the mean absolute error was 0.41 eV (46% of the mean size) in rev-vdW-DF2, 0.50 (55%) in r²SCAN+rVV10, 0.35 (39%) in optB88-vdW and 0.16 (18%) in RPBE. On average rev-vdW-DF2 put the 7 from the gas 0.56 eV (77%) too low, the 5 splittings on the surface 0.29 eV (31%) too low and the 3 recombinations 0.28 eV (22%) too high. In rev-vdW-DF2, 29 differences between them of over 0.2 eV (0.87 on average) were 58% off, and 86% had the right sign. So rev-vdW-DF2 missed our pass mark (0.2 eV and 25%, with differences under 50% off and 85% right in sign). RPBE met it. Trends between faces are barely tested. No measured case had a halogen, a precursor or a large ligand, or was on Mo or a silicide.", "In all 26 whole reactions that were checked against tabulated enthalpies (of metal halides, carbonyls and RuO₄), all four methods put the way from the gaseous precursor to the film too far uphill, by a mean 1.6 to 1.9 eV a molecule (47% to 57% of the mean size). Their spread doesn't show this error, and how it's shared among the steps is unknown.", "A random 162 steps were searched again on PET-MAD alone, about three times as hard and from another seed. In rev-vdW-DF2 its top was over 0.1 eV lower (about 14% of a typical barrier) in 24, and that much higher in 11. Only 10 of the lower ones were converged saddles that lead to the products, and those were at most 0.5 eV lower.", "As a test of the program alone, VASP made r²SCAN+rVV10 single points on the same structures for 1099 steps of smaller fragments without spin. Its barriers differed from our DFT code's by a mean 0.004 eV (0.6% of their mean size), and by at most 0.03."], "outcome": "The top is a saddle that was converged on DFT's forces, with a negative curvature along its mode. DFT relaxations from its two sides gave the structures before and after it. Those could stop at 0.05 eV/Å, so either may be a shelf and no true minimum.", "top_above_the_reactants_eV": {"rev-vdW-DF2": 1.12, "r²SCAN+rVV10": 1.17, "optB88-vdW": 1.11, "RPBE": 1.07, "range": "0.10 eV, 9% of their mean size (0.06 eV without RPBE)"}, "reaction_energy_eV": {"rev-vdW-DF2": -0.64, "r²SCAN+rVV10": -0.6, "optB88-vdW": -0.62, "RPBE": -0.42, "range": "0.22 eV, 39% of their mean size (0.04 eV without RPBE)", "signs": "agree"}, "rates": {"about": "By transition-state theory, at kT/h over the highest in free energy of the top and the two sides, with no tunnelling, diffusion or count of equivalent paths. Where two fragments meet, a constant is per site, and is to be multiplied by both coverages. The adsorbate's atoms vibrate harmonically on a rigid slab, with imaginary modes and those under 50 cm⁻¹ raised to that, which understates the entropy of what is loosely bound.", "°C": [200, 300, 400], "forward": {"rev-vdW-DF2_zero_point_change_to_the_top_eV": -0.04, "rev-vdW-DF2_prefactor_over_the_top_at_300_°C_per_s": "8.4e+12", "log10_rate_constant_per_s": {"rev-vdW-DF2": [1.3, 3.4, 4.8], "r²SCAN+rVV10": [0.9, 3.0, 4.5], "optB88-vdW": [1.5, 3.5, 5.0], "RPBE": [1.9, 3.9, 5.3], "range": [1.0, 0.9, 0.8], "range_without_RPBE": [0.6, 0.5, 0.5]}}, "backward": {"rev-vdW-DF2_zero_point_change_to_the_top_eV": 0.0, "rev-vdW-DF2_prefactor_over_the_top_at_300_°C_per_s": "8.6e+12", "log10_rate_constant_per_s": {"rev-vdW-DF2": [-5.9, -2.6, -0.3], "r²SCAN+rVV10": [-5.9, -2.6, -0.3], "optB88-vdW": [-5.5, -2.2, 0.0], "RPBE": [-3.0, -0.2, 1.8], "range": [2.9, 2.4, 2.1], "range_without_RPBE": [0.4, 0.4, 0.3]}}}, "in_rev-vdW-DF2": {"apart": {"Zr(CH3NCH2)(N(CH3)2)2(Cp)*": "Zr to 2 Si and 1 Zr; C to 1 Si; N to 1 Zr; N to 1 Si (×2)", "Zr(N(CH3)2)2(Cp)*": "Zr to 2 Si and 2 Zr; N to 1 Zr (×2)", "CH3NCH2*": "C to 1 Si; N to 1 Si and 1 Zr"}, "along_the_path": {"before": {"eV_against_the_top_on_the_structures_mesh": -0.38, "parting_Zr1–N5_Å": 2.32, "bonded": "Zr to 2 Si and 1 Zr; C to 1 Si and 1 Zr; H to 1 Zr; N to 1 Si (×2); N to 1 Zr"}, "top": {"eV_against_the_top_on_the_structures_mesh": 0.0, "parting_Zr1–N5_Å": 3.0, "bonded": "Zr to 2 Si and 1 Zr; C to 1 Si; N to 1 Si (×2); N to 1 Zr"}, "after": {"eV_against_the_top_on_the_structures_mesh": -0.75, "parting_Zr1–N5_Å": 3.98, "bonded": "Zr to 2 Si and 1 Zr; C to 1 Si; N to 1 Si and 1 Zr; N to 1 Zr; N to 1 Si"}}, "at_the_top": {"bonds_to_the_slab_Å": {"Zr1–Si(s)": [2.76, 2.85], "Zr1–Zr(s)": [3.38], "C2–Si(s)": [1.96], "N5–Si(s)": [1.88], "N14–Zr(s)": [2.48], "N23–Si(s)": [1.94]}, "own_bonds_Å": {"C2–N5": 1.49, "N5–C6": 1.47, "Zr1–N14": 2.18, "C10–N14": 1.48, "N14–C15": 1.48, "Zr1–N23": 2.3, "C19–N23": 1.48, "N23–C24": 1.48, "Zr1–C28": 2.55, "Zr1–C30": 2.56, "C28–C30": 1.43, "Zr1–C32": 2.61, "C30–C32": 1.41, "Zr1–C34": 2.64, "C32–C34": 1.42, "Zr1–C36": 2.61, "C28–C36": 1.42, "C34–C36": 1.41}, "bader_charge_e": -1.23, "bader_charges_e": {"Zr1": 1.89, "C2": -0.31, "N5": -1.3, "C6": 0.31, "C10": 0.28, "N14": -1.18, "C15": 0.27, "C19": 0.29, "N23": -1.35, "C24": 0.29, "C28": -0.17, "C30": -0.15, "C32": -0.13, "C34": -0.14, "C36": -0.12}, "work_function_eV": {"clean": 4.93, "with_it": 3.54}, "d_band_centre_of_the_bonded_atoms_when_clean_eV": 1.31, "largest_move_of_a_slab_atom_Å": 0.45, "wavenumbers_cm-1": "139i 52 69 81 89 107 113 128 137 148 170 175 188 208 211 223 230 232 245 252 264 273 282 290 297 315 320 323 338 400 420 424 487 493 580 593 595 675 774 788 791 833 835 836 879 881 883 893 995 1005 1007 1022 1024 1052 1057 1059 1063 1078 1084 1092 1103 1106 1116 1138 1152 1171 1192 1193 1252 1362 1364 1373 1376 1383 1388 1400 1403 1408 1412 1415 1422 1424 1429 1430 1438 1439 1442 1449 1450 2859 2871 2880 2886 2891 2896 2925 2939 2940 2949 2951 2960 2984 2987 3001 3009 3047 3142 3147 3158 3164 3171", "structure_Å": "Zr1 0.00 0.00 2.13; C2 3.58 1.11 1.36; H3 4.57 1.06 1.83; H4 3.00 1.90 1.88; N5 2.92 -0.22 1.47; C6 3.70 -1.14 2.31; H7 4.74 -1.22 1.93; H8 3.26 -2.14 2.29; H9 3.77 -0.79 3.35; C10 -0.77 -3.02 1.96; H11 0.30 -3.10 1.74; H12 -0.93 -3.27 3.02; H13 -1.30 -3.80 1.37; N14 -1.29 -1.68 1.62; C15 -2.67 -1.58 2.14; H16 -3.21 -2.52 1.95; H17 -2.68 -1.40 3.24; H18 -3.23 -0.79 1.63; C19 -2.59 1.94 2.68; H20 -2.48 2.06 3.77; H21 -3.16 1.03 2.47; H22 -3.18 2.80 2.30; N23 -1.27 1.92 2.03; C24 -0.59 3.19 2.35; H25 -1.08 4.03 1.80; H26 -0.67 3.40 3.42; H27 0.46 3.18 2.05; C28 1.13 -1.11 4.12; H29 1.77 -1.96 3.93; C30 1.53 0.26 4.16; H31 2.52 0.66 3.99; C32 0.39 1.03 4.49; H33 0.38 2.11 4.62; C34 -0.71 0.15 4.67; H35 -1.72 0.43 4.94; C36 -0.25 -1.16 4.45; H37 -0.84 -2.06 4.54; Zr(s) -1.20 -1.18 -0.81; Si(s) -1.41 1.48 0.14; Si(s) 1.73 -0.89 0.17; Si(s) 3.80 1.61 -0.52"}}, "notes": ["Whatever has over nine atoms other than H is in a wider cell than the rest. Each energy is taken against its own cell's clean slab."], "run_times": ["a search for a fragment's poses with the learned potential PET-MAD (127 atoms): 1,335 s on 16 vCPUs (AMD EPYC).", "a search for a step's saddles with the learned potential PET-MAD (127 atoms): 2,915 s on 16 vCPUs (Intel Xeon).", "rev-vdW-DF2 search for a saddle and its ends in our DFT code, with the learned potential PET-MAD choosing the steps, 2 runs (127 atoms): 900 to 1,633 s each on 16 vCPUs (AMD EPYC, Intel Xeon).", "rev-vdW-DF2 relaxation of a slab in our DFT code (90 atoms): 52 s on 16 vCPUs (AMD EPYC).", "rev-vdW-DF2 single point on a slab in our DFT code, with a search for lower electronic states, 3 runs (90 to 127 atoms): 38 to 427 s each on 16 vCPUs (AMD EPYC, Intel Xeon).", "r²SCAN+rVV10 single point on a slab in our DFT code, with a search for lower electronic states, 2 runs (90 to 127 atoms): 129 to 403 s each on 16 vCPUs (AMD EPYC, Intel Xeon).", "optB88-vdW single point on a slab in our DFT code, with a search for lower electronic states, 2 runs (90 to 127 atoms): 42 to 157 s each on 16 vCPUs (Intel Xeon).", "RPBE single point on a slab in our DFT code, with a search for lower electronic states, 2 runs (90 to 127 atoms): 38 to 39 s each on 16 vCPUs (AMD EPYC, Intel Xeon).", "searches for saddles and their ends with a learned potential, and not DFT (127 atoms): 34 s on one shared H100.", "rev-vdW-DF2 force constants of an adsorbate by finite differences in our DFT code, 7 runs (127 atoms): 676 to 1,613 s each on 16 vCPUs (AMD EPYC, Intel Xeon)."]}